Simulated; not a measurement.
{"formula": "K2MnI2Cl2", "space_group": "C2/m", "property": "relaxed structure and formation energy", "method": {"name": "r²SCAN+U+rVV10 (U = 1.7 eV on Mn)", "program": "dft", "known_error": "On oxides and halides with a U in our tests, it missed measured formation enthalpies by 0.03 eV per atom and volumes by 2% on average. Its competing phases and elements may have used any of our builds. Put on one zero, their energies agreed within 0.13 meV per atom in nine of ten, but about one magnetic run in fifty ended in another state."}, "notes": ["A learned potential took the relaxation's first steps, and DFT finished it. No distortion of lower symmetry was looked for, except any that an order of spins or orbitals brings, so the crystal may be unstable against one.", "The values with spin–orbit coupling rest on a further run, with no atom moved and the spins started along c. All the others leave it out.", "The hull is built from a list of measured and predicted phases of these elements, in the same method. Most of those were relaxed by a learned potential and then loosely by DFT, which in a few left the potential's cell as it was.", "The energies of the metals with a U, and of O₂, F₂ and Cl₂, each have a shift that is fitted to measured formation enthalpies.", "The formation energy is relative to bcc K, Mn's fitted energy, solid I₂ and Cl₂'s fitted energy.", "Our list of phases has no other structure of this formula, so none was compared.", "Its gap is called direct or indirect in the zone of the magnetic cell, which is twice as large as the crystal's primitive cell and folds its bands.", "In our tests on five chlorides and bromides, the gap in r²SCAN with a U was up to 1.5 eV too narrow.", "With spin–orbit coupling a gap in r²SCAN+U+rVV10 is usually too narrow, so it needn't be nearer the real one than the gap without.", "r²SCAN+U+rVV10 can choose the wrong magnetic order, or give one to a crystal that really has none."], "structure": {"cell": {"a": 14.713, "b": 4.412, "c": 8.191, "beta": 120.56}, "sites": [["K", "4i", 0.1647, 0, 0.6955], ["Mn", "2a", 0, 0, 0], ["I", "4i", 0.4552, 0, 0.7086], ["Cl", "4i", 0.1809, 0, 0.0884]], "relaxed_in": "r²SCAN+U+rVV10 (U = 1.7 eV on Mn)", "before_relaxation": {"source": "a calculated one from the Alexandria database", "space_group": "C2/m", "cell": {"a": 15.249, "b": 4.47, "c": 8.259, "beta": 120.55}, "sites": [["K", "4i", 0.1658, 0, 0.7018], ["Mn", "2a", 0, 0, 0], ["I", "4i", 0.4617, 0, 0.7152], ["Cl", "4i", 0.1759, 0, 0.0958]]}}, "values": {"formation_energy_eV_per_atom": -1.638, "energy_above_hull_meV_per_atom": 42, "band_gap_eV": 3.94, "gap_is_direct": false, "least_direct_gap_eV": 4.02, "density_g_per_cm3": 3.32, "volume_Å3_per_atom": 32.71, "magnetic_order": "antiferromagnetic", "kind_of_order_is_decided_in_this_method": true, "net_moment_μB_per_formula_unit": 0.0, "formation_energy_with_spin_orbit_eV_per_atom": -1.63, "band_gap_with_spin_orbit_eV": 3.81, "dimensions_of_bonding": 3, "is_polar": false, "nearest_neighbours_Å": {"Mn–Cl": 2.38, "K–Cl": 3.01, "Mn–I": 3.07}, "neighbours": {"K": "3 Cl (2 at 3.01 and 1 at 3.10 Å), 5 I (2 at 3.61, 2 at 3.84 and 1 at 4.22 Å) and 1 K at 4.24 Å", "Mn": "2 Cl at 2.38 Å (180° apart) and 4 I at 3.07 Å [MnCl₂I₄ octahedron]", "I": "2 Mn at 3.07 Å (92° apart) and 5 K (2 at 3.61, 2 at 3.84 and 1 at 4.22 Å)", "Cl": "1 Mn at 2.38 Å and 3 K (2 at 3.01 and 1 at 3.10 Å)"}, "lowest_mixture_of_other_formulas": [{"formula": "KMnCl3", "space_group": "Pnma", "share_of_atoms": 0.476, "formation_energy_eV_per_atom": -1.919, "structure_is_from": "the Materials Project"}, {"formula": "KI", "space_group": "Fm-3m", "share_of_atoms": 0.286, "formation_energy_eV_per_atom": -1.693, "structure_is_from": "the Materials Project"}, {"formula": "KMnI3", "space_group": "Pnma", "share_of_atoms": 0.238, "formation_energy_eV_per_atom": -1.186, "structure_is_by_analogy": true}], "energy_above_that_mixture_meV_per_atom": 42}, "notes_on_the_results": {"notes": ["Through its 4 I and 2 Cl, Mn shares edges with 2 Mn. That count leaves out K.", "Occupations of the d shells' natural orbitals, out of 1 for each spin, with U = 1.7 eV on Mn: Mn, majority 1.00 × 4, 0.98 and minority 0.12, 0.07, 0.03 × 2, 0.01."]}, "run_times": {"relaxation_and_ground_state": ["The learned potential PET-OMat, first guess at the structure, which DFT may not use (7 atoms): 7 s on 4 vCPUs (Intel Xeon).", "r²SCAN+U+rVV10 single point, 9 runs (spin-polarised): from 6 s (7 atoms, 50 k-points, light settings) to 11 s (14 atoms, 24 k-points, light settings) on 4 vCPUs, summing to 76 s.", "r²SCAN+U+rVV10 single point, 4 runs (spin-polarised): from 11 s (7 atoms, 192 k-points) to 16 s (14 atoms, 96 k-points) on 16 vCPUs (Intel Xeon), summing to 54 s.", "r²SCAN+U+rVV10 relaxation (7 atoms, 45 k-points, spin-polarised, 6 steps): 11 s on 16 vCPUs (Intel Xeon).", "r²SCAN+U+rVV10 single point with band energies, 4 runs (14 atoms, spin-polarised): from 11 s (18 k-points, bands at 11 k-points) to 36 s (96 k-points, bands at 87 k-points) on 16 vCPUs (Intel Xeon), summing to 1.7 min.", "r²SCAN+U+rVV10+SOC single point with band energies, 2 runs (14 atoms, 18 k-points): 41 s (bands at 11 k-points) and 48 s (with a search for the band edges over many further k-points) on 16 vCPUs (Intel Xeon).", "Together these used 74 vCPU-minutes."]}}